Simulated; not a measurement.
{"formula": "InTa(PO4)2", "space_group": "C2/m", "property": "elastic stiffness", "method": {"name": "r²SCAN, from the stresses under small strains with the atoms relaxed, at 0 K", "program": "dft", "known_error": "In our tests of r²SCAN on semiconductors and insulators without moments, the bulk modulus was typically 6% from the measured one (167 crystals), and the shear modulus 4%, mostly too high (57)."}, "notes": ["The values leave out spin–orbit coupling.", "The remaining notes are on the crystal's structure and ground state.", "The gap in r²SCAN is typically 20 to 30% too narrow, by our tests."], "caution": "Some of these results are doubtful; see the notes after them.", "structure": {"cell": {"a": 8.621, "b": 5.242, "c": 8.384, "beta": 91.5}, "sites": [["In", "2a", 0, 0, 0], ["Ta", "2c", 0, 0, 0.5], ["P", "4i", 0.3518, 0, 0.7034], ["O", "4i", 0.2127, 0, 0.581], ["O", "4i", 0.3064, 0, 0.8722], ["O", "8j", 0.0491, 0.2633, 0.3411]], "relaxed_in": "r²SCAN", "starting_structure": "a calculated one from the Alexandria database"}, "values": {"bulk_modulus_GPa": null, "shear_modulus_GPa": null, "young_modulus_GPa": null, "poisson_ratio": null, "elastically_stable": null, "elastic_constants_GPa": null, "density_g_per_cm3": 4.26}, "ground_state": {"method": "r²SCAN", "program": "dft", "energy_above_hull_meV_per_atom": 76, "magnetic_order": "none"}, "notes_on_the_results": {"notes": ["A strain of about 1% moves atoms by up to 0.16 Å, too far for the stresses to be taken as linear in it, so there are no reliable elastic constants. The crystal is very soft along that motion, or unstable. Atoms of the site O2, counting that element's sites in the structure's order, move furthest, one of them roughly along b, under the strain ε₂ = −1%, ε₄ = +1.5% (x along a and y in the plane of a and b).", "A linear fit to the stresses all the same gives, in GPa, C₁₁ = 66.4, C₁₂ = 39.7, C₁₃ = 10.2, C₂₂ = 140, C₂₃ = 18.8, C₃₃ = 36.0, C₄₄ = 13.3, C₅₅ = 8.7, C₆₆ = 14.4, C₁₅ = −5.3, C₂₅ = −6.8, C₃₅ = −6.6, C₄₆ = 3.3 (atoms relaxed under strains of about 1%, x along a and y in the plane of a and b). Hill's mean of those gives a bulk modulus of 32.8 GPa and a shear modulus of 15.9 GPa. These numbers may be far off, and don't count as results."]}, "run_times": {"this_property": ["r²SCAN relaxation in a fixed cell for the elastic constants, 8 runs (12 atoms, 96 k-points): from 10 s (5 steps) to 23 s (8 steps) on 16 vCPUs (AMD EPYC), summing to 2.2 min."]}}